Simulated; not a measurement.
{"series": "A film of tetragonal (P4mm) PbZr₀.₅Ti₀.₅O₃ (001), 11 cation planes thick, ending in (Zr,Ti)O₂, at the polar bulk's lattice, between two like electrodes", "what_changes": "both electrodes", "about": "These values are gathered from the members' own records, and the series may have further members that aren't given here. A pair of members is compared in the methods that have both. The methods disagree on it if two put it in opposite orders, each by more than any stated margin, and it's otherwise too close to tell if one is within that margin. Signs are counted likewise. A percentage is null where the mean size is within the margin. Agreement between methods doesn't show that they're right.", "quantities": [{"quantity": "the electron barrier at the top electrode, with the polarisation pointing towards it, with HSE06's band edges, in eV", "methods_and_checks": ["Each is a shorted, periodic stack at 0 K, relaxed in r²SCAN+rVV10 in VASP from one domain, with interfaces that the learned potential PET-MAD proposed. The other methods are single points on that structure. The electrodes are strained onto the film, by amounts and in cells that can differ between members. An alloy is one ordered arrangement. A stack with an electrode of pure Fe, Co or Ni has collinear spin, and any other has no spin, even if it's magnetic. A barrier is the distance from the Fermi level to the film's band edge, extrapolated to its outermost cations along the straight line of the electrostatic potential at its middle's atoms, whose slope is the field. In a polar (001) fluorite that line is fitted with a tail from each face, which falls to 31% a plane, so its field is the one that the middle would have without the faces' distortions. The values with HSE06's edges are r²SCAN+rVV10's, moved by HSE06's shift of the edge in the film's bulk, so for one bulk their changes are r²SCAN+rVV10's own. These ideal interfaces miss our marks against measured ones, which are rough, oxidised and full of defects. Our 52 barriers with HSE06's edges are a mean of 0.6 eV (28%) off, counting three that we couldn't calculate as wholly wrong, and their changes between electrodes 0.47 eV (94%), with 71% of signs right. In GaN the Fermi level always came out too near the valence band, by up to 1.2 eV. In our own tests, HSE06 in the whole stack differed from its edges alone by a mean of 0.15 eV, and by up to 0.7 (25%). An electrode twice as thick moved two stacks' barriers by up to 0.07 eV (3%), and Quantum ESPRESSO matched VASP's PBEsol barriers to a mean of 0.01 eV (under 1%). Faces of nearly the same energy can have very different barriers, and the search can miss a lower one. Between HfO₂, Hf₀.₅Zr₀.₅O₂ and ZrO₂ on one electrode, beyond the usual shift between those films, 30% of the barriers differed by over 0.25 eV (14% of their mean), and the worst by 2.5 eV, which can reverse the change on switching. So such a difference may come from the face that was found, and not from the film or electrode."], "members": [{"member": "O-ended IrO₂(101)", "note": "Its cell has 95 Å², with an electrode strained by up to 6%. The film is reconstructed at both faces, which can move a barrier by several tenths of an eV. It has doubts on a distorted electrode.", "HSE06's edges on r²SCAN+rVV10's line-up": 1.17}, {"member": "O-ended RuO₂(101)", "note": "Its cell has 95 Å², with an electrode strained by up to 5%. The film is reconstructed at both faces, which can move a barrier by several tenths of an eV. It has doubts on a distorted electrode and spin.", "HSE06's edges on r²SCAN+rVV10's line-up": 1.47}, {"member": "Ru(0001)", "note": "Its cell has 95 Å², with an electrode strained by up to 2%.", "HSE06's edges on r²SCAN+rVV10's line-up": 0.96}]}, {"quantity": "the electron barrier at the top electrode, with the polarisation pointing towards it, in eV", "methods_and_checks": ["Each is a shorted, periodic stack at 0 K, relaxed in r²SCAN+rVV10 in VASP from one domain, with interfaces that the learned potential PET-MAD proposed. The other methods are single points on that structure. The electrodes are strained onto the film, by amounts and in cells that can differ between members. An alloy is one ordered arrangement. A stack with an electrode of pure Fe, Co or Ni has collinear spin, and any other has no spin, even if it's magnetic. A barrier is the distance from the Fermi level to the film's band edge, extrapolated to its outermost cations along the straight line of the electrostatic potential at its middle's atoms, whose slope is the field. In a polar (001) fluorite that line is fitted with a tail from each face, which falls to 31% a plane, so its field is the one that the middle would have without the faces' distortions. These ideal interfaces miss our marks against measured ones, which are rough, oxidised and full of defects. Our 52 barriers with HSE06's edges are a mean of 0.6 eV (28%) off, counting three that we couldn't calculate as wholly wrong, and their changes between electrodes 0.47 eV (94%), with 71% of signs right. In GaN the Fermi level always came out too near the valence band, by up to 1.2 eV. In our own tests, HSE06 in the whole stack differed from its edges alone by a mean of 0.15 eV, and by up to 0.7 (25%). An electrode twice as thick moved two stacks' barriers by up to 0.07 eV (3%), and Quantum ESPRESSO matched VASP's PBEsol barriers to a mean of 0.01 eV (under 1%). Faces of nearly the same energy can have very different barriers, and the search can miss a lower one. Between HfO₂, Hf₀.₅Zr₀.₅O₂ and ZrO₂ on one electrode, beyond the usual shift between those films, 30% of the barriers differed by over 0.25 eV (14% of their mean), and the worst by 2.5 eV, which can reverse the change on switching. So such a difference may come from the face that was found, and not from the film or electrode."], "members": [{"member": "O-ended IrO₂(101)", "note": "Its cell has 95 Å², with an electrode strained by up to 6%. The film is reconstructed at both faces, which can move a barrier by several tenths of an eV. It has doubts on a distorted electrode.", "r²SCAN+rVV10": 0.86, "PBEsol": 0.57, "LDA": 0.52, "RPBE": 0.62, "TASK": 1.1}, {"member": "O-ended RuO₂(101)", "note": "Its cell has 95 Å², with an electrode strained by up to 5%. The film is reconstructed at both faces, which can move a barrier by several tenths of an eV. It has doubts on a distorted electrode and spin.", "r²SCAN+rVV10": 1.17, "PBEsol": 0.89, "LDA": 0.84, "RPBE": 0.95, "TASK": 1.37}, {"member": "Ru(0001)", "note": "Its cell has 95 Å², with an electrode strained by up to 2%.", "r²SCAN+rVV10": 0.66, "PBEsol": 0.48, "LDA": 0.42, "RPBE": 0.51, "TASK": 0.79}], "agreement": {"margin": 0.05, "all methods": {"on_each_member's_sign": {"agree": 3, "disagree": 0}, "on_each_pair's_order": {"agree": 3, "disagree": 0}}, "PBEsol against r²SCAN+rVV10": {"on_each_member's_sign": {"agree": 3, "disagree": 0}, "on_each_pair's_order": {"agree": 3, "disagree": 0}, "mean_difference": -0.25, "mean_absolute_difference_as_percent_of_the_mean_size": 27.9, "mean_absolute_difference_in_changes_between_members_as_percent_of_their_mean_size": 21.6}, "LDA against r²SCAN+rVV10": {"on_each_member's_sign": {"agree": 3, "disagree": 0}, "on_each_pair's_order": {"agree": 3, "disagree": 0}, "mean_difference": -0.303, "mean_absolute_difference_as_percent_of_the_mean_size": 33.8, "mean_absolute_difference_in_changes_between_members_as_percent_of_their_mean_size": 19.6}, "RPBE against r²SCAN+rVV10": {"on_each_member's_sign": {"agree": 3, "disagree": 0}, "on_each_pair's_order": {"agree": 3, "disagree": 0}, "mean_difference": -0.203, "mean_absolute_difference_as_percent_of_the_mean_size": 22.7, "mean_absolute_difference_in_changes_between_members_as_percent_of_their_mean_size": 17.6}, "TASK against r²SCAN+rVV10": {"on_each_member's_sign": {"agree": 3, "disagree": 0}, "on_each_pair's_order": {"agree": 3, "disagree": 0}, "mean_difference": 0.19, "mean_absolute_difference_as_percent_of_the_mean_size": 21.2, "mean_absolute_difference_in_changes_between_members_as_percent_of_their_mean_size": 21.6}}}, {"quantity": "the electron barrier at the top electrode, with the polarisation pointing away from it, with HSE06's band edges, in eV", "methods_and_checks": ["Each is a shorted, periodic stack at 0 K, relaxed in r²SCAN+rVV10 in VASP from one domain, with interfaces that the learned potential PET-MAD proposed. The other methods are single points on that structure. The electrodes are strained onto the film, by amounts and in cells that can differ between members. An alloy is one ordered arrangement. A stack with an electrode of pure Fe, Co or Ni has collinear spin, and any other has no spin, even if it's magnetic. A barrier is the distance from the Fermi level to the film's band edge, extrapolated to its outermost cations along the straight line of the electrostatic potential at its middle's atoms, whose slope is the field. In a polar (001) fluorite that line is fitted with a tail from each face, which falls to 31% a plane, so its field is the one that the middle would have without the faces' distortions. The values with HSE06's edges are r²SCAN+rVV10's, moved by HSE06's shift of the edge in the film's bulk, so for one bulk their changes are r²SCAN+rVV10's own. These ideal interfaces miss our marks against measured ones, which are rough, oxidised and full of defects. Our 52 barriers with HSE06's edges are a mean of 0.6 eV (28%) off, counting three that we couldn't calculate as wholly wrong, and their changes between electrodes 0.47 eV (94%), with 71% of signs right. In GaN the Fermi level always came out too near the valence band, by up to 1.2 eV. In our own tests, HSE06 in the whole stack differed from its edges alone by a mean of 0.15 eV, and by up to 0.7 (25%). An electrode twice as thick moved two stacks' barriers by up to 0.07 eV (3%), and Quantum ESPRESSO matched VASP's PBEsol barriers to a mean of 0.01 eV (under 1%). Faces of nearly the same energy can have very different barriers, and the search can miss a lower one. Between HfO₂, Hf₀.₅Zr₀.₅O₂ and ZrO₂ on one electrode, beyond the usual shift between those films, 30% of the barriers differed by over 0.25 eV (14% of their mean), and the worst by 2.5 eV, which can reverse the change on switching. So such a difference may come from the face that was found, and not from the film or electrode."], "members": [{"member": "O-ended IrO₂(101)", "note": "Its cell has 95 Å², with an electrode strained by up to 6%. The film is reconstructed at both faces, which can move a barrier by several tenths of an eV. It has doubts on a distorted electrode.", "HSE06's edges on r²SCAN+rVV10's line-up": 2.31}, {"member": "O-ended RuO₂(101)", "note": "Its cell has 95 Å², with an electrode strained by up to 5%. The film is reconstructed at both faces, which can move a barrier by several tenths of an eV. It has doubts on a distorted electrode and spin.", "HSE06's edges on r²SCAN+rVV10's line-up": 2.65}, {"member": "Ru(0001)", "note": "Its cell has 95 Å², with an electrode strained by up to 2%.", "HSE06's edges on r²SCAN+rVV10's line-up": 1.25}]}, {"quantity": "the electron barrier at the top electrode, with the polarisation pointing away from it, in eV", "methods_and_checks": ["Each is a shorted, periodic stack at 0 K, relaxed in r²SCAN+rVV10 in VASP from one domain, with interfaces that the learned potential PET-MAD proposed. The other methods are single points on that structure. The electrodes are strained onto the film, by amounts and in cells that can differ between members. An alloy is one ordered arrangement. A stack with an electrode of pure Fe, Co or Ni has collinear spin, and any other has no spin, even if it's magnetic. A barrier is the distance from the Fermi level to the film's band edge, extrapolated to its outermost cations along the straight line of the electrostatic potential at its middle's atoms, whose slope is the field. In a polar (001) fluorite that line is fitted with a tail from each face, which falls to 31% a plane, so its field is the one that the middle would have without the faces' distortions. These ideal interfaces miss our marks against measured ones, which are rough, oxidised and full of defects. Our 52 barriers with HSE06's edges are a mean of 0.6 eV (28%) off, counting three that we couldn't calculate as wholly wrong, and their changes between electrodes 0.47 eV (94%), with 71% of signs right. In GaN the Fermi level always came out too near the valence band, by up to 1.2 eV. In our own tests, HSE06 in the whole stack differed from its edges alone by a mean of 0.15 eV, and by up to 0.7 (25%). An electrode twice as thick moved two stacks' barriers by up to 0.07 eV (3%), and Quantum ESPRESSO matched VASP's PBEsol barriers to a mean of 0.01 eV (under 1%). Faces of nearly the same energy can have very different barriers, and the search can miss a lower one. Between HfO₂, Hf₀.₅Zr₀.₅O₂ and ZrO₂ on one electrode, beyond the usual shift between those films, 30% of the barriers differed by over 0.25 eV (14% of their mean), and the worst by 2.5 eV, which can reverse the change on switching. So such a difference may come from the face that was found, and not from the film or electrode."], "members": [{"member": "O-ended IrO₂(101)", "note": "Its cell has 95 Å², with an electrode strained by up to 6%. The film is reconstructed at both faces, which can move a barrier by several tenths of an eV. It has doubts on a distorted electrode.", "r²SCAN+rVV10": 2.01, "PBEsol": 1.61, "LDA": 1.57, "RPBE": 1.69, "TASK": 2.41}, {"member": "O-ended RuO₂(101)", "note": "Its cell has 95 Å², with an electrode strained by up to 5%. The film is reconstructed at both faces, which can move a barrier by several tenths of an eV. It has doubts on a distorted electrode and spin.", "r²SCAN+rVV10": 2.35, "PBEsol": 1.93, "LDA": 1.89, "RPBE": 2.03, "TASK": 2.74}, {"member": "Ru(0001)", "note": "Its cell has 95 Å², with an electrode strained by up to 2%.", "r²SCAN+rVV10": 0.95, "PBEsol": 0.72, "LDA": 0.68, "RPBE": 0.78, "TASK": 1.13}], "agreement": {"margin": 0.05, "all methods": {"on_each_member's_sign": {"agree": 3, "disagree": 0}, "on_each_pair's_order": {"agree": 3, "disagree": 0}}, "PBEsol against r²SCAN+rVV10": {"on_each_member's_sign": {"agree": 3, "disagree": 0}, "on_each_pair's_order": {"agree": 3, "disagree": 0}, "mean_difference": -0.35, "mean_absolute_difference_as_percent_of_the_mean_size": 19.8, "mean_absolute_difference_in_changes_between_members_as_percent_of_their_mean_size": 13.6}, "LDA against r²SCAN+rVV10": {"on_each_member's_sign": {"agree": 3, "disagree": 0}, "on_each_pair's_order": {"agree": 3, "disagree": 0}, "mean_difference": -0.39, "mean_absolute_difference_as_percent_of_the_mean_size": 22.0, "mean_absolute_difference_in_changes_between_members_as_percent_of_their_mean_size": 13.6}, "RPBE against r²SCAN+rVV10": {"on_each_member's_sign": {"agree": 3, "disagree": 0}, "on_each_pair's_order": {"agree": 3, "disagree": 0}, "mean_difference": -0.27, "mean_absolute_difference_as_percent_of_the_mean_size": 15.3, "mean_absolute_difference_in_changes_between_members_as_percent_of_their_mean_size": 10.7}, "TASK against r²SCAN+rVV10": {"on_each_member's_sign": {"agree": 3, "disagree": 0}, "on_each_pair's_order": {"agree": 3, "disagree": 0}, "mean_difference": 0.323, "mean_absolute_difference_as_percent_of_the_mean_size": 18.3, "mean_absolute_difference_in_changes_between_members_as_percent_of_their_mean_size": 15.7}}}, {"quantity": "the upward polarisation in the film's middle, as a share of the bulk's at the same strain, after relaxing from the upward state", "methods_and_checks": ["Each is a shorted, periodic stack at 0 K, relaxed in r²SCAN+rVV10 in VASP from one domain, with interfaces that the learned potential PET-MAD proposed. The other methods are single points on that structure. The electrodes are strained onto the film, by amounts and in cells that can differ between members. An alloy is one ordered arrangement. A stack with an electrode of pure Fe, Co or Ni has collinear spin, and any other has no spin, even if it's magnetic. The barriers' changes on switching also miss our mark. Eight are a mean of 0.7 eV (130%) from measured ones, which is worse than guessing no change. SrRuO₃'s screening length on BaTiO₃ is 2.1 and 3.4 times two measured ones. An electrode twice as thick moved two stacks' changes by 0.05 eV (14 and 10%). Faces of nearly the same energy can have very different barriers, and the search can miss a lower one. Between HfO₂, Hf₀.₅Zr₀.₅O₂ and ZrO₂ on one electrode, beyond the usual shift between those films, 30% of the barriers differed by over 0.25 eV (14% of their mean), and the worst by 2.5 eV, which can reverse the change on switching. So such a difference may come from the face that was found, and not from the film or electrode."], "members": [{"member": "O-ended IrO₂(101)", "note": "Its cell has 95 Å², with an electrode strained by up to 6%. The film is reconstructed at both faces, which can move a barrier by several tenths of an eV. It has doubts on a distorted electrode.", "r²SCAN+rVV10": 0.72}, {"member": "O-ended RuO₂(101)", "note": "Its cell has 95 Å², with an electrode strained by up to 5%. The film is reconstructed at both faces, which can move a barrier by several tenths of an eV. It has doubts on a distorted electrode and spin.", "r²SCAN+rVV10": 0.78}, {"member": "Ru(0001)", "note": "Its cell has 95 Å², with an electrode strained by up to 2%.", "r²SCAN+rVV10": 0.97}]}, {"quantity": "the top electrode's electron barrier with the polarisation pointing away from it, less that with it pointing towards it, in eV", "methods_and_checks": ["Each is a shorted, periodic stack at 0 K, relaxed in r²SCAN+rVV10 in VASP from one domain, with interfaces that the learned potential PET-MAD proposed. The other methods are single points on that structure. The electrodes are strained onto the film, by amounts and in cells that can differ between members. An alloy is one ordered arrangement. A stack with an electrode of pure Fe, Co or Ni has collinear spin, and any other has no spin, even if it's magnetic. A barrier is the distance from the Fermi level to the film's band edge, extrapolated to its outermost cations along the straight line of the electrostatic potential at its middle's atoms, whose slope is the field. In a polar (001) fluorite that line is fitted with a tail from each face, which falls to 31% a plane, so its field is the one that the middle would have without the faces' distortions. A cubic electrode on a perovskite starts from one registry in both polarities, and otherwise each polarity has its own lowest interfaces. A change in their bonding can outweigh the imperfect screening, and reverse the sign. The barriers' changes on switching also miss our mark. Eight are a mean of 0.7 eV (130%) from measured ones, which is worse than guessing no change. SrRuO₃'s screening length on BaTiO₃ is 2.1 and 3.4 times two measured ones. An electrode twice as thick moved two stacks' changes by 0.05 eV (14 and 10%). Faces of nearly the same energy can have very different barriers, and the search can miss a lower one. Between HfO₂, Hf₀.₅Zr₀.₅O₂ and ZrO₂ on one electrode, beyond the usual shift between those films, 30% of the barriers differed by over 0.25 eV (14% of their mean), and the worst by 2.5 eV, which can reverse the change on switching. So such a difference may come from the face that was found, and not from the film or electrode."], "members": [{"member": "O-ended IrO₂(101)", "note": "Its cell has 95 Å², with an electrode strained by up to 6%. The film is reconstructed at both faces, which can move a barrier by several tenths of an eV. It has doubts on a distorted electrode.", "r²SCAN+rVV10": 1.15, "PBEsol": 1.04, "LDA": 1.05, "RPBE": 1.08, "TASK": 1.31}, {"member": "O-ended RuO₂(101)", "note": "Its cell has 95 Å², with an electrode strained by up to 5%. The film is reconstructed at both faces, which can move a barrier by several tenths of an eV. It has doubts on a distorted electrode and spin.", "r²SCAN+rVV10": 1.18, "PBEsol": 1.04, "LDA": 1.05, "RPBE": 1.09, "TASK": 1.38}, {"member": "Ru(0001)", "note": "Its cell has 95 Å², with an electrode strained by up to 2%.", "r²SCAN+rVV10": 0.29, "PBEsol": 0.24, "LDA": 0.26, "RPBE": 0.27, "TASK": 0.35}], "agreement": {"margin": 0.05, "all methods": {"on_each_member's_sign": {"agree": 3, "disagree": 0}, "on_each_pair's_order": {"agree": 2, "disagree": 0, "too_close_to_tell": 1}}, "PBEsol against r²SCAN+rVV10": {"on_each_member's_sign": {"agree": 3, "disagree": 0}, "on_each_pair's_order": {"agree": 2, "disagree": 0, "too_close_to_tell": 1}, "mean_difference": -0.1, "mean_absolute_difference_as_percent_of_the_mean_size": 11.5, "mean_absolute_difference_in_changes_between_members_as_percent_of_their_mean_size": 10.1}, "LDA against r²SCAN+rVV10": {"on_each_member's_sign": {"agree": 3, "disagree": 0}, "on_each_pair's_order": {"agree": 2, "disagree": 0, "too_close_to_tell": 1}, "mean_difference": -0.0867, "mean_absolute_difference_as_percent_of_the_mean_size": 9.9, "mean_absolute_difference_in_changes_between_members_as_percent_of_their_mean_size": 11.2}, "RPBE against r²SCAN+rVV10": {"on_each_member's_sign": {"agree": 3, "disagree": 0}, "on_each_pair's_order": {"agree": 2, "disagree": 0, "too_close_to_tell": 1}, "mean_difference": -0.06, "mean_absolute_difference_as_percent_of_the_mean_size": 6.9, "mean_absolute_difference_in_changes_between_members_as_percent_of_their_mean_size": 7.9}, "TASK against r²SCAN+rVV10": {"on_each_member's_sign": {"agree": 3, "disagree": 0}, "on_each_pair's_order": {"agree": 2, "disagree": 0, "too_close_to_tell": 1}, "mean_difference": 0.14, "mean_absolute_difference_as_percent_of_the_mean_size": 16.0, "mean_absolute_difference_in_changes_between_members_as_percent_of_their_mean_size": 15.7}}}, {"quantity": "the top electrode's effective screening length, in Å", "methods_and_checks": ["Each is a shorted, periodic stack at 0 K, relaxed in r²SCAN+rVV10 in VASP from one domain, with interfaces that the learned potential PET-MAD proposed. The other methods are single points on that structure. The electrodes are strained onto the film, by amounts and in cells that can differ between members. An alloy is one ordered arrangement. A stack with an electrode of pure Fe, Co or Ni has collinear spin, and any other has no spin, even if it's magnetic. A barrier is the distance from the Fermi level to the film's band edge, extrapolated to its outermost cations along the straight line of the electrostatic potential at its middle's atoms, whose slope is the field. In a polar (001) fluorite that line is fitted with a tail from each face, which falls to 31% a plane, so its field is the one that the middle would have without the faces' distortions. The effective screening length is ε₀ times the barrier's change on switching, over the displacement field's. A cubic electrode on a perovskite starts from one registry in both polarities, and otherwise each polarity has its own lowest interfaces. A change in their bonding can outweigh the imperfect screening, and reverse the sign. The barriers' changes on switching also miss our mark. Eight are a mean of 0.7 eV (130%) from measured ones, which is worse than guessing no change. SrRuO₃'s screening length on BaTiO₃ is 2.1 and 3.4 times two measured ones. An electrode twice as thick moved two stacks' changes by 0.05 eV (14 and 10%). Faces of nearly the same energy can have very different barriers, and the search can miss a lower one. Between HfO₂, Hf₀.₅Zr₀.₅O₂ and ZrO₂ on one electrode, beyond the usual shift between those films, 30% of the barriers differed by over 0.25 eV (14% of their mean), and the worst by 2.5 eV, which can reverse the change on switching. So such a difference may come from the face that was found, and not from the film or electrode."], "members": [{"member": "O-ended IrO₂(101)", "note": "Its cell has 95 Å², with an electrode strained by up to 6%. The film is reconstructed at both faces, which can move a barrier by several tenths of an eV. It has doubts on a distorted electrode.", "r²SCAN+rVV10": 0.088}, {"member": "O-ended RuO₂(101)", "note": "Its cell has 95 Å², with an electrode strained by up to 5%. The film is reconstructed at both faces, which can move a barrier by several tenths of an eV. It has doubts on a distorted electrode and spin.", "r²SCAN+rVV10": 0.083}, {"member": "Ru(0001)", "note": "Its cell has 95 Å², with an electrode strained by up to 2%.", "r²SCAN+rVV10": 0.016}]}, {"quantity": "the field along the polarisation, in MV/cm", "methods_and_checks": ["Each is a shorted, periodic stack at 0 K, relaxed in r²SCAN+rVV10 in VASP from one domain, with interfaces that the learned potential PET-MAD proposed. The other methods are single points on that structure. The electrodes are strained onto the film, by amounts and in cells that can differ between members. An alloy is one ordered arrangement. A stack with an electrode of pure Fe, Co or Ni has collinear spin, and any other has no spin, even if it's magnetic. A barrier is the distance from the Fermi level to the film's band edge, extrapolated to its outermost cations along the straight line of the electrostatic potential at its middle's atoms, whose slope is the field. In a polar (001) fluorite that line is fitted with a tail from each face, which falls to 31% a plane, so its field is the one that the middle would have without the faces' distortions. A cubic electrode on a perovskite starts from one registry in both polarities, and otherwise each polarity has its own lowest interfaces. A change in their bonding can outweigh the imperfect screening, and reverse the sign. The barriers' changes on switching also miss our mark. Eight are a mean of 0.7 eV (130%) from measured ones, which is worse than guessing no change. SrRuO₃'s screening length on BaTiO₃ is 2.1 and 3.4 times two measured ones. An electrode twice as thick moved two stacks' changes by 0.05 eV (14 and 10%). Faces of nearly the same energy can have very different barriers, and the search can miss a lower one. Between HfO₂, Hf₀.₅Zr₀.₅O₂ and ZrO₂ on one electrode, beyond the usual shift between those films, 30% of the barriers differed by over 0.25 eV (14% of their mean), and the worst by 2.5 eV, which can reverse the change on switching. So such a difference may come from the face that was found, and not from the film or electrode."], "members": [{"member": "O-ended IrO₂(101)", "note": "Its cell has 95 Å², with an electrode strained by up to 6%. The film is reconstructed at both faces, which can move a barrier by several tenths of an eV. It has doubts on a distorted electrode.", "r²SCAN+rVV10": -5.44, "PBEsol": -4.96, "LDA": -5.0, "RPBE": -5.11, "TASK": -6.23}, {"member": "O-ended RuO₂(101)", "note": "Its cell has 95 Å², with an electrode strained by up to 5%. The film is reconstructed at both faces, which can move a barrier by several tenths of an eV. It has doubts on a distorted electrode and spin.", "r²SCAN+rVV10": -5.64, "PBEsol": -4.97, "LDA": -5.01, "RPBE": -5.2, "TASK": -6.58}, {"member": "Ru(0001)", "note": "Its cell has 95 Å², with an electrode strained by up to 2%.", "r²SCAN+rVV10": -1.38, "PBEsol": -1.15, "LDA": -1.21, "RPBE": -1.27, "TASK": -1.63}], "agreement": {"margin": 0.3, "all methods": {"on_each_member's_sign": {"agree": 3, "disagree": 0}, "on_each_pair's_order": {"agree": 2, "disagree": 0, "too_close_to_tell": 1}}, "PBEsol against r²SCAN+rVV10": {"on_each_member's_sign": {"agree": 3, "disagree": 0}, "on_each_pair's_order": {"agree": 2, "disagree": 0, "too_close_to_tell": 1}, "mean_difference": 0.46, "mean_absolute_difference_as_percent_of_the_mean_size": 11.1, "mean_absolute_difference_in_changes_between_members_as_percent_of_their_mean_size": 10.3}, "LDA against r²SCAN+rVV10": {"on_each_member's_sign": {"agree": 3, "disagree": 0}, "on_each_pair's_order": {"agree": 2, "disagree": 0, "too_close_to_tell": 1}, "mean_difference": 0.413, "mean_absolute_difference_as_percent_of_the_mean_size": 10.0, "mean_absolute_difference_in_changes_between_members_as_percent_of_their_mean_size": 10.8}, "RPBE against r²SCAN+rVV10": {"on_each_member's_sign": {"agree": 3, "disagree": 0}, "on_each_pair's_order": {"agree": 2, "disagree": 0, "too_close_to_tell": 1}, "mean_difference": 0.293, "mean_absolute_difference_as_percent_of_the_mean_size": 7.1, "mean_absolute_difference_in_changes_between_members_as_percent_of_their_mean_size": 7.7}, "TASK against r²SCAN+rVV10": {"on_each_member's_sign": {"agree": 3, "disagree": 0}, "on_each_pair's_order": {"agree": 2, "disagree": 0, "too_close_to_tell": 1}, "mean_difference": -0.66, "mean_absolute_difference_as_percent_of_the_mean_size": 15.9, "mean_absolute_difference_in_changes_between_members_as_percent_of_their_mean_size": 16.2}}}]}